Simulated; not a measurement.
{"series": "interstitial H beside site 253 in a stack of Si₃N₄ on the polar faces of Al₀.₂₅Ga₀.₇₅N, and in stacks of the same bonding, by the channel's share of Al", "what_changes": "the channel's share of Al", "about": "These values are gathered from the members' own records, and the series may have further members that aren't given here. A pair of members is compared in the methods that have both. The methods disagree on it if two put it in opposite orders, each by more than any stated margin, and it's otherwise too close to tell if one is within that margin. Signs are counted likewise. A percentage is null where the mean size is within the margin. Agreement between methods doesn't show that they're right.", "quantities": [{"quantity": "the formation energy of charge −1, in eV, with atoms exchanged with their elements and the Fermi level at the valence edge that each member names", "methods_and_checks": ["Plane-wave PAW DFT, with waves that fade out about a cutoff of 510 eV and end at 561, the one k-point (¼, ¼, ¼) and 0.01 eV of Gaussian smearing. The meta-GGA r²SCAN and the screened hybrid HSE06 each relaxed all the atoms, at a fixed lattice. Each cell is a periodic stack of 200 to 350 atoms or so, and a charge's images are corrected for in a model of layered dielectrics. Each charge has the lowest form that a search found near that site with the charge kept at the defect. Where a level lies outside the stack's gap, one of its charges is only metastable, and may lie several eV over a form that gives its carrier to the bands. A layer's band edges are calculated apart, in the same functional on a k-mesh, and lined up by the potential at its inner atoms. They are the bulk material's, and lack a thin layer's confinement, though a monolayer's are those of the lone sheet. A crystal's have r²SCAN's shift from spin–orbit coupling, which nothing else has, and a glass's lie in the tails of its bands. Against 10 measured levels of dangling bonds at Si and SiC under SiO₂, HSE06 was 0.58 eV off on average (28% of the gap). That failed our check, as it did no better between like cases than predicting no change. On Si its +1/0 levels were on average 0.31 eV too low (28%), and its 0/−1 levels 0.13 eV too high (12%). On SiC those of a C adatom over a second-layer C, which may not be the measured centre, were 2.01 eV too high (62%). On the hollow site, which was tried afterwards, its +1/0 level was 0.43 eV too low (13%), and its 0/−1 level 0.92 eV too high (28%). Against 46 measured levels of main-group defects in bulk crystals, placed in the middle of such stacks' channels, HSE06 gave a value for 43, and was 0.13 eV off on average (7% of the gap). That missed our marks, but beat predicting no change between like cases. Against 24 measured levels of transition metals placed likewise, HSE06 was 0.18 eV off on average (13% of the gap). That passed our check. Against 9 measured levels in insulators, which are less surely assigned, HSE06 gave a value for 7, and was 0.54 eV off on average (8% of the insulator's calculated gap), mostly too low. That missed our marks, but beat predicting no change between like cases. Against 36 measured valence offsets at insulators, HSE06 was 0.73 eV off on average (36% of their size), mostly too low. That missed our marks, but beat predicting no change between like cases. HSE06's isotropic hyperfine couplings were a median of 22% from 9 measured ones. That missed our marks, but beat predicting no change between like cases."], "members": [{"member": "0%: interstitial H, 0.9 Å into the amorphous Si₃N₄ from interface 1, the Ga face, (0001), of GaN under Si₃N₄ (started beside N253), from the valence edge of GaN", "note": "In HSE06's charge 0 and −1 one of the stack's own H atoms has left its bond (Ga136–H159 and N155–H156) to form H₂, which makes another defect. Its energy and levels include that reaction.", "HSE06": 3.16, "HISS": 3.62, "r²SCAN": 2.44}, {"member": "25%: interstitial H, 0.9 Å into the amorphous Si₃N₄ from interface 1, the metal face, (0001), of Al₀.₂₅Ga₀.₇₅N under Si₃N₄ (started beside N253), from the valence edge of Al₀.₂₅Ga₀.₇₅N", "note": "In HSE06's charge −1 one of the stack's own H atoms has left its bond (N155–H156), which makes another defect. Its energy and levels include that reaction. In HSE06's charge 0 the H is no atom or hydride, but still a proton on an anion, and each electron beyond charge +1 lies on the stack's own atoms beside it.", "HSE06": 3.34, "HISS": 3.83, "r²SCAN": 2.63}], "agreement": {"margin": 0.05, "all methods": {"on_each_member's_sign": {"agree": 2, "disagree": 0}, "on_each_pair's_order": {"agree": 1, "disagree": 0}}, "HISS against HSE06": {"on_each_member's_sign": {"agree": 2, "disagree": 0}, "on_each_pair's_order": {"agree": 1, "disagree": 0}, "mean_difference": 0.475, "mean_absolute_difference_as_percent_of_the_mean_size": 14.6, "mean_absolute_difference_in_changes_between_members_as_percent_of_their_mean_size": 16.7}, "r²SCAN against HSE06": {"on_each_member's_sign": {"agree": 2, "disagree": 0}, "on_each_pair's_order": {"agree": 1, "disagree": 0}, "mean_difference": -0.715, "mean_absolute_difference_as_percent_of_the_mean_size": 22.0, "mean_absolute_difference_in_changes_between_members_as_percent_of_their_mean_size": 5.6}}}, {"quantity": "the formation energy of charge 0, in eV, with atoms exchanged with their elements", "methods_and_checks": ["Plane-wave PAW DFT, with waves that fade out about a cutoff of 510 eV and end at 561, the one k-point (¼, ¼, ¼) and 0.01 eV of Gaussian smearing. The meta-GGA r²SCAN and the screened hybrid HSE06 each relaxed all the atoms, at a fixed lattice. Each cell is a periodic stack of 200 to 350 atoms or so, and a charge's images are corrected for in a model of layered dielectrics. Each charge has the lowest form that a search found near that site with the charge kept at the defect. Where a level lies outside the stack's gap, one of its charges is only metastable, and may lie several eV over a form that gives its carrier to the bands. A layer's band edges are calculated apart, in the same functional on a k-mesh, and lined up by the potential at its inner atoms. They are the bulk material's, and lack a thin layer's confinement, though a monolayer's are those of the lone sheet. A crystal's have r²SCAN's shift from spin–orbit coupling, which nothing else has, and a glass's lie in the tails of its bands. Against 10 measured levels of dangling bonds at Si and SiC under SiO₂, HSE06 was 0.58 eV off on average (28% of the gap). That failed our check, as it did no better between like cases than predicting no change. On Si its +1/0 levels were on average 0.31 eV too low (28%), and its 0/−1 levels 0.13 eV too high (12%). On SiC those of a C adatom over a second-layer C, which may not be the measured centre, were 2.01 eV too high (62%). On the hollow site, which was tried afterwards, its +1/0 level was 0.43 eV too low (13%), and its 0/−1 level 0.92 eV too high (28%). Against 46 measured levels of main-group defects in bulk crystals, placed in the middle of such stacks' channels, HSE06 gave a value for 43, and was 0.13 eV off on average (7% of the gap). That missed our marks, but beat predicting no change between like cases. Against 24 measured levels of transition metals placed likewise, HSE06 was 0.18 eV off on average (13% of the gap). That passed our check. Against 9 measured levels in insulators, which are less surely assigned, HSE06 gave a value for 7, and was 0.54 eV off on average (8% of the insulator's calculated gap), mostly too low. That missed our marks, but beat predicting no change between like cases. Against 36 measured valence offsets at insulators, HSE06 was 0.73 eV off on average (36% of their size), mostly too low. That missed our marks, but beat predicting no change between like cases. HSE06's isotropic hyperfine couplings were a median of 22% from 9 measured ones. That missed our marks, but beat predicting no change between like cases."], "members": [{"member": "0%: interstitial H, 1.0 Å into the amorphous Si₃N₄ from interface 1, the Ga face, (0001), of GaN under Si₃N₄ (started beside N253), from the valence edge of GaN", "note": "In HSE06's charge 0 and −1 one of the stack's own H atoms has left its bond (Ga136–H159 and N155–H156) to form H₂, which makes another defect. Its energy and levels include that reaction.", "HSE06": 1.79, "HISS": 1.89, "r²SCAN": 1.69}, {"member": "25%: interstitial H, 1.4 Å into the amorphous Si₃N₄ from interface 1, the metal face, (0001), of Al₀.₂₅Ga₀.₇₅N under Si₃N₄ (started beside N253), from the valence edge of Al₀.₂₅Ga₀.₇₅N", "note": "In HSE06's charge −1 one of the stack's own H atoms has left its bond (N155–H156), which makes another defect. Its energy and levels include that reaction. In HSE06's charge 0 the H is no atom or hydride, but still a proton on an anion, and each electron beyond charge +1 lies on the stack's own atoms beside it.", "HSE06": 1.12, "HISS": 1.15, "r²SCAN": 1.1}], "agreement": {"margin": 0.05, "all methods": {"on_each_member's_sign": {"agree": 2, "disagree": 0}, "on_each_pair's_order": {"agree": 1, "disagree": 0}}, "HISS against HSE06": {"on_each_member's_sign": {"agree": 2, "disagree": 0}, "on_each_pair's_order": {"agree": 1, "disagree": 0}, "mean_difference": 0.065, "mean_absolute_difference_as_percent_of_the_mean_size": 4.5, "mean_absolute_difference_in_changes_between_members_as_percent_of_their_mean_size": 10.4}, "r²SCAN against HSE06": {"on_each_member's_sign": {"agree": 2, "disagree": 0}, "on_each_pair's_order": {"agree": 1, "disagree": 0}, "mean_difference": -0.06, "mean_absolute_difference_as_percent_of_the_mean_size": 4.1, "mean_absolute_difference_in_changes_between_members_as_percent_of_their_mean_size": 11.9}}}, {"quantity": "the formation energy of charge +1, in eV, with atoms exchanged with their elements and the Fermi level at the valence edge that each member names", "methods_and_checks": ["Plane-wave PAW DFT, with waves that fade out about a cutoff of 510 eV and end at 561, the one k-point (¼, ¼, ¼) and 0.01 eV of Gaussian smearing. The meta-GGA r²SCAN and the screened hybrid HSE06 each relaxed all the atoms, at a fixed lattice. Each cell is a periodic stack of 200 to 350 atoms or so, and a charge's images are corrected for in a model of layered dielectrics. Each charge has the lowest form that a search found near that site with the charge kept at the defect. Where a level lies outside the stack's gap, one of its charges is only metastable, and may lie several eV over a form that gives its carrier to the bands. A layer's band edges are calculated apart, in the same functional on a k-mesh, and lined up by the potential at its inner atoms. They are the bulk material's, and lack a thin layer's confinement, though a monolayer's are those of the lone sheet. A crystal's have r²SCAN's shift from spin–orbit coupling, which nothing else has, and a glass's lie in the tails of its bands. Against 10 measured levels of dangling bonds at Si and SiC under SiO₂, HSE06 was 0.58 eV off on average (28% of the gap). That failed our check, as it did no better between like cases than predicting no change. On Si its +1/0 levels were on average 0.31 eV too low (28%), and its 0/−1 levels 0.13 eV too high (12%). On SiC those of a C adatom over a second-layer C, which may not be the measured centre, were 2.01 eV too high (62%). On the hollow site, which was tried afterwards, its +1/0 level was 0.43 eV too low (13%), and its 0/−1 level 0.92 eV too high (28%). Against 46 measured levels of main-group defects in bulk crystals, placed in the middle of such stacks' channels, HSE06 gave a value for 43, and was 0.13 eV off on average (7% of the gap). That missed our marks, but beat predicting no change between like cases. Against 24 measured levels of transition metals placed likewise, HSE06 was 0.18 eV off on average (13% of the gap). That passed our check. Against 9 measured levels in insulators, which are less surely assigned, HSE06 gave a value for 7, and was 0.54 eV off on average (8% of the insulator's calculated gap), mostly too low. That missed our marks, but beat predicting no change between like cases. Against 36 measured valence offsets at insulators, HSE06 was 0.73 eV off on average (36% of their size), mostly too low. That missed our marks, but beat predicting no change between like cases. HSE06's isotropic hyperfine couplings were a median of 22% from 9 measured ones. That missed our marks, but beat predicting no change between like cases."], "members": [{"member": "0%: interstitial H, 1.5 Å into the amorphous Si₃N₄ from interface 1, the Ga face, (0001), of GaN under Si₃N₄ (started beside N253), from the valence edge of GaN", "note": "In HSE06's charge 0 and −1 one of the stack's own H atoms has left its bond (Ga136–H159 and N155–H156) to form H₂, which makes another defect. Its energy and levels include that reaction.", "HSE06": -2.63, "HISS": -3.1, "r²SCAN": -2.02}, {"member": "25%: interstitial H, 1.5 Å into the amorphous Si₃N₄ from interface 1, the metal face, (0001), of Al₀.₂₅Ga₀.₇₅N under Si₃N₄ (started beside N253), from the valence edge of Al₀.₂₅Ga₀.₇₅N", "note": "In HSE06's charge −1 one of the stack's own H atoms has left its bond (N155–H156), which makes another defect. Its energy and levels include that reaction. In HSE06's charge 0 the H is no atom or hydride, but still a proton on an anion, and each electron beyond charge +1 lies on the stack's own atoms beside it.", "HSE06": -2.83, "HISS": -3.32, "r²SCAN": -2.21}], "agreement": {"margin": 0.05, "all methods": {"on_each_member's_sign": {"agree": 2, "disagree": 0}, "on_each_pair's_order": {"agree": 1, "disagree": 0}}, "HISS against HSE06": {"on_each_member's_sign": {"agree": 2, "disagree": 0}, "on_each_pair's_order": {"agree": 1, "disagree": 0}, "mean_difference": -0.48, "mean_absolute_difference_as_percent_of_the_mean_size": 17.6, "mean_absolute_difference_in_changes_between_members_as_percent_of_their_mean_size": 10.0}, "r²SCAN against HSE06": {"on_each_member's_sign": {"agree": 2, "disagree": 0}, "on_each_pair's_order": {"agree": 1, "disagree": 0}, "mean_difference": 0.615, "mean_absolute_difference_as_percent_of_the_mean_size": 22.5, "mean_absolute_difference_in_changes_between_members_as_percent_of_their_mean_size": 5.0}}}, {"quantity": "the level +1/0, in eV over the valence edge that each member names", "methods_and_checks": ["Plane-wave PAW DFT, with waves that fade out about a cutoff of 510 eV and end at 561, the one k-point (¼, ¼, ¼) and 0.01 eV of Gaussian smearing. The meta-GGA r²SCAN and the screened hybrid HSE06 each relaxed all the atoms, at a fixed lattice. Each cell is a periodic stack of 200 to 350 atoms or so, and a charge's images are corrected for in a model of layered dielectrics. Each charge has the lowest form that a search found near that site with the charge kept at the defect. Where a level lies outside the stack's gap, one of its charges is only metastable, and may lie several eV over a form that gives its carrier to the bands. A layer's band edges are calculated apart, in the same functional on a k-mesh, and lined up by the potential at its inner atoms. They are the bulk material's, and lack a thin layer's confinement, though a monolayer's are those of the lone sheet. A crystal's have r²SCAN's shift from spin–orbit coupling, which nothing else has, and a glass's lie in the tails of its bands. Against 10 measured levels of dangling bonds at Si and SiC under SiO₂, HSE06 was 0.58 eV off on average (28% of the gap). That failed our check, as it did no better between like cases than predicting no change. On Si its +1/0 levels were on average 0.31 eV too low (28%), and its 0/−1 levels 0.13 eV too high (12%). On SiC those of a C adatom over a second-layer C, which may not be the measured centre, were 2.01 eV too high (62%). On the hollow site, which was tried afterwards, its +1/0 level was 0.43 eV too low (13%), and its 0/−1 level 0.92 eV too high (28%). Against 46 measured levels of main-group defects in bulk crystals, placed in the middle of such stacks' channels, HSE06 gave a value for 43, and was 0.13 eV off on average (7% of the gap). That missed our marks, but beat predicting no change between like cases. Against 24 measured levels of transition metals placed likewise, HSE06 was 0.18 eV off on average (13% of the gap). That passed our check. Against 9 measured levels in insulators, which are less surely assigned, HSE06 gave a value for 7, and was 0.54 eV off on average (8% of the insulator's calculated gap), mostly too low. That missed our marks, but beat predicting no change between like cases. Against 36 measured valence offsets at insulators, HSE06 was 0.73 eV off on average (36% of their size), mostly too low. That missed our marks, but beat predicting no change between like cases. HSE06's isotropic hyperfine couplings were a median of 22% from 9 measured ones. That missed our marks, but beat predicting no change between like cases."], "members": [{"member": "0%: interstitial H, in charge +1, 1.5 Å into the amorphous Si₃N₄ from interface 1, the Ga face, (0001), of GaN under Si₃N₄; in charge 0, 1.0 Å into the amorphous Si₃N₄ from interface 1, the Ga face, (0001), of GaN under Si₃N₄ (started beside N253), from the valence edge of GaN", "note": "In HSE06 these two charges are never the lowest together. In HSE06's charge 0 and −1 one of the stack's own H atoms has left its bond (Ga136–H159 and N155–H156) to form H₂, which makes another defect. Its energy and levels include that reaction.", "HSE06": 4.43, "HISS": 5.0, "TASK": 3.9, "r²SCAN": 3.71}, {"member": "25%: interstitial H, in charge +1, 1.5 Å into the amorphous Si₃N₄ from interface 1, the metal face, (0001), of Al₀.₂₅Ga₀.₇₅N under Si₃N₄; in charge 0, 1.4 Å into the amorphous Si₃N₄ from interface 1, the metal face, (0001), of Al₀.₂₅Ga₀.₇₅N under Si₃N₄ (started beside N253), from the valence edge of Al₀.₂₅Ga₀.₇₅N", "note": "In HSE06 these two charges are never the lowest together. In HSE06's charge −1 one of the stack's own H atoms has left its bond (N155–H156), which makes another defect. Its energy and levels include that reaction. In HSE06's charge 0 the H is no atom or hydride, but still a proton on an anion, and each electron beyond charge +1 lies on the stack's own atoms beside it.", "HSE06": 3.95, "HISS": 4.46, "TASK": 3.75, "r²SCAN": 3.31}], "agreement": {"margin": 0.05, "HISS against HSE06": {"on_each_member's_sign": {"agree": 2, "disagree": 0}, "on_each_pair's_order": {"agree": 1, "disagree": 0}, "mean_difference": 0.54, "mean_absolute_difference_as_percent_of_the_mean_size": 12.9, "mean_absolute_difference_in_changes_between_members_as_percent_of_their_mean_size": 12.5}, "TASK against HSE06": {"on_each_member's_sign": {"agree": 2, "disagree": 0}, "on_each_pair's_order": {"agree": 1, "disagree": 0}, "mean_difference": -0.365, "mean_absolute_difference_as_percent_of_the_mean_size": 8.7, "mean_absolute_difference_in_changes_between_members_as_percent_of_their_mean_size": 68.7}, "r²SCAN against HSE06": {"on_each_member's_sign": {"agree": 2, "disagree": 0}, "on_each_pair's_order": {"agree": 1, "disagree": 0}, "mean_difference": -0.68, "mean_absolute_difference_as_percent_of_the_mean_size": 16.2, "mean_absolute_difference_in_changes_between_members_as_percent_of_their_mean_size": 16.7}}}, {"quantity": "the level +1/−1, in eV over the valence edge that each member names", "methods_and_checks": ["Plane-wave PAW DFT, with waves that fade out about a cutoff of 510 eV and end at 561, the one k-point (¼, ¼, ¼) and 0.01 eV of Gaussian smearing. The meta-GGA r²SCAN and the screened hybrid HSE06 each relaxed all the atoms, at a fixed lattice. Each cell is a periodic stack of 200 to 350 atoms or so, and a charge's images are corrected for in a model of layered dielectrics. Each charge has the lowest form that a search found near that site with the charge kept at the defect. Where a level lies outside the stack's gap, one of its charges is only metastable, and may lie several eV over a form that gives its carrier to the bands. A layer's band edges are calculated apart, in the same functional on a k-mesh, and lined up by the potential at its inner atoms. They are the bulk material's, and lack a thin layer's confinement, though a monolayer's are those of the lone sheet. A crystal's have r²SCAN's shift from spin–orbit coupling, which nothing else has, and a glass's lie in the tails of its bands. Against 10 measured levels of dangling bonds at Si and SiC under SiO₂, HSE06 was 0.58 eV off on average (28% of the gap). That failed our check, as it did no better between like cases than predicting no change. On Si its +1/0 levels were on average 0.31 eV too low (28%), and its 0/−1 levels 0.13 eV too high (12%). On SiC those of a C adatom over a second-layer C, which may not be the measured centre, were 2.01 eV too high (62%). On the hollow site, which was tried afterwards, its +1/0 level was 0.43 eV too low (13%), and its 0/−1 level 0.92 eV too high (28%). Against 46 measured levels of main-group defects in bulk crystals, placed in the middle of such stacks' channels, HSE06 gave a value for 43, and was 0.13 eV off on average (7% of the gap). That missed our marks, but beat predicting no change between like cases. Against 24 measured levels of transition metals placed likewise, HSE06 was 0.18 eV off on average (13% of the gap). That passed our check. Against 9 measured levels in insulators, which are less surely assigned, HSE06 gave a value for 7, and was 0.54 eV off on average (8% of the insulator's calculated gap), mostly too low. That missed our marks, but beat predicting no change between like cases. Against 36 measured valence offsets at insulators, HSE06 was 0.73 eV off on average (36% of their size), mostly too low. That missed our marks, but beat predicting no change between like cases. HSE06's isotropic hyperfine couplings were a median of 22% from 9 measured ones. That missed our marks, but beat predicting no change between like cases."], "members": [{"member": "0%: interstitial H, in charge +1, 1.5 Å into the amorphous Si₃N₄ from interface 1, the Ga face, (0001), of GaN under Si₃N₄; in charge −1, 0.9 Å into the amorphous Si₃N₄ from interface 1, the Ga face, (0001), of GaN under Si₃N₄ (started beside N253), from the valence edge of GaN", "note": "In HSE06's charge 0 and −1 one of the stack's own H atoms has left its bond (Ga136–H159 and N155–H156) to form H₂, which makes another defect. Its energy and levels include that reaction.", "HSE06": 2.9, "HISS": 3.36, "TASK": 2.35, "r²SCAN": 2.23}, {"member": "25%: interstitial H, in charge +1, 1.5 Å into the amorphous Si₃N₄ from interface 1, the metal face, (0001), of Al₀.₂₅Ga₀.₇₅N under Si₃N₄; in charge −1, 0.9 Å into the amorphous Si₃N₄ from interface 1, the metal face, (0001), of Al₀.₂₅Ga₀.₇₅N under Si₃N₄ (started beside N253), from the valence edge of Al₀.₂₅Ga₀.₇₅N", "note": "In HSE06's charge −1 one of the stack's own H atoms has left its bond (N155–H156), which makes another defect. Its energy and levels include that reaction. In HSE06's charge 0 the H is no atom or hydride, but still a proton on an anion, and each electron beyond charge +1 lies on the stack's own atoms beside it.", "HSE06": 3.08, "HISS": 3.57, "TASK": 2.55, "r²SCAN": 2.42}], "agreement": {"margin": 0.05, "HISS against HSE06": {"on_each_member's_sign": {"agree": 2, "disagree": 0}, "on_each_pair's_order": {"agree": 1, "disagree": 0}, "mean_difference": 0.475, "mean_absolute_difference_as_percent_of_the_mean_size": 15.9, "mean_absolute_difference_in_changes_between_members_as_percent_of_their_mean_size": 16.7}, "TASK against HSE06": {"on_each_member's_sign": {"agree": 2, "disagree": 0}, "on_each_pair's_order": {"agree": 1, "disagree": 0}, "mean_difference": -0.54, "mean_absolute_difference_as_percent_of_the_mean_size": 18.1, "mean_absolute_difference_in_changes_between_members_as_percent_of_their_mean_size": 11.1}, "r²SCAN against HSE06": {"on_each_member's_sign": {"agree": 2, "disagree": 0}, "on_each_pair's_order": {"agree": 1, "disagree": 0}, "mean_difference": -0.665, "mean_absolute_difference_as_percent_of_the_mean_size": 22.2, "mean_absolute_difference_in_changes_between_members_as_percent_of_their_mean_size": 5.6}}}, {"quantity": "the level 0/−1, in eV over the valence edge that each member names", "methods_and_checks": ["Plane-wave PAW DFT, with waves that fade out about a cutoff of 510 eV and end at 561, the one k-point (¼, ¼, ¼) and 0.01 eV of Gaussian smearing. The meta-GGA r²SCAN and the screened hybrid HSE06 each relaxed all the atoms, at a fixed lattice. Each cell is a periodic stack of 200 to 350 atoms or so, and a charge's images are corrected for in a model of layered dielectrics. Each charge has the lowest form that a search found near that site with the charge kept at the defect. Where a level lies outside the stack's gap, one of its charges is only metastable, and may lie several eV over a form that gives its carrier to the bands. A layer's band edges are calculated apart, in the same functional on a k-mesh, and lined up by the potential at its inner atoms. They are the bulk material's, and lack a thin layer's confinement, though a monolayer's are those of the lone sheet. A crystal's have r²SCAN's shift from spin–orbit coupling, which nothing else has, and a glass's lie in the tails of its bands. Against 10 measured levels of dangling bonds at Si and SiC under SiO₂, HSE06 was 0.58 eV off on average (28% of the gap). That failed our check, as it did no better between like cases than predicting no change. On Si its +1/0 levels were on average 0.31 eV too low (28%), and its 0/−1 levels 0.13 eV too high (12%). On SiC those of a C adatom over a second-layer C, which may not be the measured centre, were 2.01 eV too high (62%). On the hollow site, which was tried afterwards, its +1/0 level was 0.43 eV too low (13%), and its 0/−1 level 0.92 eV too high (28%). Against 46 measured levels of main-group defects in bulk crystals, placed in the middle of such stacks' channels, HSE06 gave a value for 43, and was 0.13 eV off on average (7% of the gap). That missed our marks, but beat predicting no change between like cases. Against 24 measured levels of transition metals placed likewise, HSE06 was 0.18 eV off on average (13% of the gap). That passed our check. Against 9 measured levels in insulators, which are less surely assigned, HSE06 gave a value for 7, and was 0.54 eV off on average (8% of the insulator's calculated gap), mostly too low. That missed our marks, but beat predicting no change between like cases. Against 36 measured valence offsets at insulators, HSE06 was 0.73 eV off on average (36% of their size), mostly too low. That missed our marks, but beat predicting no change between like cases. HSE06's isotropic hyperfine couplings were a median of 22% from 9 measured ones. That missed our marks, but beat predicting no change between like cases."], "members": [{"member": "0%: interstitial H, in charge 0, 1.0 Å into the amorphous Si₃N₄ from interface 1, the Ga face, (0001), of GaN under Si₃N₄; in charge −1, 0.9 Å into the amorphous Si₃N₄ from interface 1, the Ga face, (0001), of GaN under Si₃N₄ (started beside N253), from the valence edge of GaN", "note": "In HSE06 these two charges are never the lowest together. In HSE06's charge 0 and −1 one of the stack's own H atoms has left its bond (Ga136–H159 and N155–H156) to form H₂, which makes another defect. Its energy and levels include that reaction.", "HSE06": 1.37, "HISS": 1.72, "TASK": 0.79, "r²SCAN": 0.75}, {"member": "25%: interstitial H, in charge 0, 1.4 Å into the amorphous Si₃N₄ from interface 1, the metal face, (0001), of Al₀.₂₅Ga₀.₇₅N under Si₃N₄; in charge −1, 0.9 Å into the amorphous Si₃N₄ from interface 1, the metal face, (0001), of Al₀.₂₅Ga₀.₇₅N under Si₃N₄ (started beside N253), from the valence edge of Al₀.₂₅Ga₀.₇₅N", "note": "In HSE06 these two charges are never the lowest together. In HSE06's charge −1 one of the stack's own H atoms has left its bond (N155–H156), which makes another defect. Its energy and levels include that reaction. In HSE06's charge 0 the H is no atom or hydride, but still a proton on an anion, and each electron beyond charge +1 lies on the stack's own atoms beside it.", "HSE06": 2.22, "HISS": 2.68, "TASK": 1.35, "r²SCAN": 1.53}], "agreement": {"margin": 0.05, "HISS against HSE06": {"on_each_member's_sign": {"agree": 2, "disagree": 0}, "on_each_pair's_order": {"agree": 1, "disagree": 0}, "mean_difference": 0.405, "mean_absolute_difference_as_percent_of_the_mean_size": 22.6, "mean_absolute_difference_in_changes_between_members_as_percent_of_their_mean_size": 12.9}, "TASK against HSE06": {"on_each_member's_sign": {"agree": 2, "disagree": 0}, "on_each_pair's_order": {"agree": 1, "disagree": 0}, "mean_difference": -0.725, "mean_absolute_difference_as_percent_of_the_mean_size": 40.4, "mean_absolute_difference_in_changes_between_members_as_percent_of_their_mean_size": 34.1}, "r²SCAN against HSE06": {"on_each_member's_sign": {"agree": 2, "disagree": 0}, "on_each_pair's_order": {"agree": 1, "disagree": 0}, "mean_difference": -0.655, "mean_absolute_difference_as_percent_of_the_mean_size": 36.5, "mean_absolute_difference_in_changes_between_members_as_percent_of_their_mean_size": 8.2}}}]}